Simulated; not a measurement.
{"formula": "KB6", "space_group": "Pm-3m", "property": "relaxed structure and ground state", "method": {"name": "optB88-vdW", "program": "VASP 6.6.1", "in_general": "The crystal is relaxed with density functional theory in VASP, a plane-wave PAW code, using optB88-vdW, a nonlocal van der Waals functional, with spin. DFT starts from a learned potential's guess (PET-MAD or PET-OMat) where that lies near the starting structure, and from the starting structure too where the guess goes far. A few collinear magnetic orders are tried wherever a moment survives, and the relaxation keeps the starting symmetry unless such an order lowers it. All this is at 0 K, for perfectly ordered crystals, without zero-point energy, spin–orbit coupling or a Hubbard U. VASP gives the energies, forces and stresses, and our own optimiser moves the atoms and the cell, with the stress corrected for the finite cutoff."}, "values": {"volume_Å3_per_atom": 10.67, "density_g_per_cm3": 2.31, "formation_energy_eV_per_atom": -0.099, "band_gap_eV": 0.0, "magnetic_order": "none"}, "structure": {"cell": {"a": 4.212}, "sites": [["K", "1a", 0, 0, 0], ["B", "6f", 0.1983, 0.5, 0.5]], "relaxed_in": "optB88-vdW", "starting_structure": "a calculated one from the Materials Project", "before_relaxation": {"space_group": "Pm-3m", "cell": {"a": 4.212}, "sites": [["K", "1a", 0, 0, 0], ["B", "6f", 0.1989, 0.5, 0.5]]}}, "notes_on_the_results": {"notes": ["Relaxed KB₆: space group Pm-3m, 7 atoms in the primitive cell, 10.67 Å³ per atom, 2.31 g/cm³", "Neighbours: K has 24 B at 3.09 Å. B has 5 B (1 at 1.67 and 4 at 1.80 Å) and 4 K at 3.09 Å.", "Formation energy: −0.099 eV per atom, from bcc K (space group Im-3m) and α-rhombohedral B (space group R-3m).", "Magnetism: no moments survive from a start with parallel spins.", "Band gap (optB88-vdW): none, so it is a metal. The density of states at the Fermi level, averaged over about 0.1 eV, is 0.16 per eV per atom."]}, "run_times": {"this_calculation": ["VASP, optB88-vdW single point, 2 runs (7 atoms): 12 s (54 k-points, spin-polarised, light settings) and 24 s (686 k-points) on 16 vCPUs (Intel Xeon).", "The learned potential PET-OMat, finite-difference Hessian to precondition DFT's relaxation (7 atoms): 14 s on 4 vCPUs (Intel Xeon).", "VASP, optB88-vdW relaxation (7 atoms, 256 k-points, 3 steps): 36 s on 16 vCPUs (Intel Xeon).", "VASP, optB88-vdW single point with band energies (7 atoms, 686 k-points, bands at 78 k-points): 41 s on 16 vCPUs (AMD EPYC).", "Together these used 31 vCPU-minutes."]}}